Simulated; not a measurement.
{"formula": "La2SiO4Se", "space_group": "Pbcm", "property": "point defect", "of": {"defect": "O vacancy", "site": ["O", "8e", 0.2341, 0.5789, 0.0325]}, "method": {"name": "HSE06 supercell at one k-point, with the atoms held where r²SCAN left them after a search in PBEsol, and corrected for its size", "program": "VASP 6.6.1, with our DFT code for the band gap and the permittivities, and pydefect 0.10.1 for the correction", "known_error": "Seven anion vacancies' levels were 0.5 eV from measured ones on average."}, "notes": ["Charges from +2 to −2 were calculated, in a supercell of 64 atoms whose images lie 9.7 Å apart. There, at one mean-value k-point, away from Γ, VASP relaxed eleven defect structures with PBEsol, and then, with r²SCAN, the best at each charge that the defect held. A relaxation stops, often at its first step in the second functional, once it is predicted to gain under 4 meV more in the first or 8 meV in the second, and that gain is counted. One that runs out of steps may have up to 50 meV left. The size correction (after Kumagai and Oba) uses a static permittivity of 16 to 32 by axis. Of two sites it is on the one that is lowest at a charge of +2, by 0.11 eV in PBEsol. Its other charges were started only there, and on another site its levels may differ.", "Only the nearest neighbours are listed, so longer bonds may be left out.", "The remaining notes are on the crystal's structure and ground state.", "The gap in r²SCAN is typically 20 to 30% too narrow, by our tests."], "caution": "Some of these results are doubtful; see the notes after them.", "values": {"host_band_gap_eV": 3.75, "stable_charges": [2, 0, -2], "further_charges_may_be_stable": true, "transition_levels": [{"charges": "+2/0", "above_valence_band_eV": 0.93, "below_conduction_band_eV": 2.82}, {"charges": "0/-2", "above_valence_band_eV": 3.33, "below_conduction_band_eV": 0.42}]}, "structure": {"cell": {"a": 6.303, "b": 7.346, "c": 11.221}, "sites": [["La", "4c", 0.1067, 0.25, 0], ["La", "4d", 0.3754, 0.5381, 0.25], ["Si", "4c", 0.6114, 0.25, 0], ["O", "8e", 0.2341, 0.5789, 0.0325], ["O", "8e", 0.4529, 0.2313, 0.6154], ["Se", "4d", 0.0803, 0.8989, 0.25]], "relaxed_in": "r²SCAN", "starting_structure": "a calculated one from the Materials Project"}, "ground_state": {"method": "r²SCAN", "program": "our DFT code", "energy_above_hull_meV_per_atom": 0, "magnetic_order": "none"}, "notes_on_the_results": {"notes": ["VASP then ran HSE06 on five of the defect's structures and on the perfect cell, with the atoms held. Those are the states that were stable in r²SCAN or might become so, and the hybrid hasn't tested any other charge. The valence-band top is the perfect cell's highest level, moved by r²SCAN's step from its k-point to the true top, and the gap of 3.8 eV is HSE06's by our DFT code.", "As the Fermi level rises through the gap, the defect's charge goes from +2 to 0, then −2. (+2/0) lies 0.93 eV above the valence-band top and 2.82 eV below the conduction-band bottom. It takes more than one electron at once (negative U), and there the charge +1 lies 0.41 eV higher. (0/−2) lies 3.33 eV above the valence-band top and 0.42 eV below the conduction-band bottom. It takes more than one electron at once, but there the charge −1 lies 0.06 eV higher, so near that a negative U isn't shown.", "Counting from the valence-band top, the study from r²SCAN's energies, in the same gap, has (+2/0) at 0.82 eV; (0/−1) at 3.12 eV; (−1/−2) at 3.25 eV.", "At a charge of +2, one Se atom nearby moves 1.5 Å towards the site, and then has 1 Si at 2.31 Å and 3 La at 3.00 to 3.20 Å. At a charge of 0, its nearest Si (at first 1.63 Å away) moves about 0.15 Å inwards. At a charge of −2, its nearest Si (at first 1.63 Å away) moves about 0.25 Å inwards.", "Much of the conduction-band bottom lies on La, whose 4f levels r²SCAN misplaces, so the defect's levels are less sure than usual.", "HSE06 often makes so wide a gap too narrow, by a few tenths of an eV or, in the widest, by over 2 eV, so levels may lie further from one edge or both than is given, and one just inside the true gap may be missed."]}, "run_times": {"this_property": ["Our DFT code, r²SCAN single point (32 atoms, 16 k-points): 63 s on 4 vCPUs (AMD EPYC 7R43).", "Our DFT code, HSE06 single point (32 atoms, 16 k-points): 3.7 min on 16 vCPUs (Intel Xeon).", "Our DFT code, r²SCAN single point with band energies (32 atoms, 54 k-points, bands at 4 k-points): 17 s on 16 vCPUs (Intel Xeon).", "Our DFT code, r²SCAN DFPT Γ-point phonons, permittivity and Born charges with their ground state (32 atoms, 36 k-points, further k-points of its own for the field's response): 3.6 min on 16 vCPUs (AMD EPYC).", "pydefect, finite-size charge corrections, 17 runs: 2 to 5 s each on 4 vCPUs, summing to 49 s.", "Its runs, timed or not, include those on the perfect crystal, and the semilocal search for the defect's structures."]}}